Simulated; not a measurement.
{"series": "O K edges: perfect cells of amorphous In–Ga–Zn oxide (In:Ga:Zn = 10:1:1)", "what_changes": "the cell, or the atom", "about": "These values are gathered from the members' own records, and the series may have further members that aren't given here. A pair of members is compared in the methods that have both. The methods disagree on it if two put it in opposite orders, each by more than any stated margin, and it's otherwise too close to tell if one is within that margin. Signs are counted likewise. A percentage is null where the mean size is within the margin. Agreement between methods doesn't show that they're right.", "quantities": [{"quantity": "the edge of an O drawn at random, in eV", "methods_and_checks": ["Plane-wave PAW DFT in VASP 6.6.1, with the potentials In_d, Ga_d_GW, Zn, O and H, at 450 eV, in a periodic amorphous cell of about 72 metal atoms, made self-consistent at the one k-point (¼, ¼, ¼). Each run begins with a rough one in PBEsol, which in a charged cell gives a BRMIX warning, as it starts from neutral atoms. Every run is a single point at a structure that r²SCAN relaxed in our DFT code, in a cell that a learned potential had quenched. The O K edge is the absorption of X-rays by one O's 1s electron, in the dipole approximation, as the mean of three polarisations. The cell is made self-consistent, without spin, with a whole 1s electron or half of one taken from that O and from the cell, in the meta-GGA r²SCAN or LAK. With that density held, the empty levels are found at four special k-points. A line's energy is its level, plus the cost in total energy of the whole hole in the same functional, plus one constant for each method, which puts crystalline ZnO's highest peak at 537.6 eV, the median of seven published spectra, which span 1.1 eV. Lines are Gaussians, 1 eV wide at half height, and there are no vibrations or excitations of a second electron. Everything is for 528 to 548 eV. The edge is where the cross-section first reaches 0.25 Mb, the mean energy is weighted by it, and a peak is a maximum that stands out by 3% of the highest. An initial-state shift is the depth of r²SCAN's 1s level with no hole, less the mean in the perfect cell. The O were drawn at random. In, Ga and Zn count as bonded to O within 2.65, 2.35 and 2.5 Å, and to H within 2.45, 2.2 and 2.25, and H to O within 1.3. At three sites in r²SCAN with a whole hole, a 3×3×3 mesh in place of the four k-points changed the cross-section by 1% on average, and moved the edge and peaks by at most 0.1 eV, though a faint peak can come or go. No larger cell was tried, and no second code has repeated a spectrum. Six measured peaks of crystalline β-Ga₂O₃, In₂O₃ and Mg(OH)₂ were compared with our nearest ones. On the scale that we had fixed beforehand, from the highest peaks of ZnO and MgO, r²SCAN's with a whole hole were 1.0 eV off on average, or 30% of the peaks' spacing, which misses our bar of 15%. That matched different peaks of MgO, so after seeing the spectra we set the scale here on ZnO alone. On it the miss is 0.5 eV (15%) with a whole hole in either functional, which is no fresh test. Half a hole does as well on the oxides, but gives no separate first peak in the hydroxide. The heights weren't checked, and we found no measured spectrum of a film like these or of a defect."], "members": [{"member": "cell 1, O 105 (In3Ga)", "r²SCAN, whole hole": 532.2, "r²SCAN, half a hole": 532.09, "LAK, whole hole": 532.21}, {"member": "cell 1, O 115 (In3)", "r²SCAN, whole hole": 531.33, "r²SCAN, half a hole": 531.25, "LAK, whole hole": 531.26}, {"member": "cell 1, O 120 (In4)", "r²SCAN, whole hole": 531.39, "r²SCAN, half a hole": 531.22, "LAK, whole hole": 531.31}, {"member": "cell 1, O 137 (In4)", "r²SCAN, whole hole": 531.86, "r²SCAN, half a hole": 531.68, "LAK, whole hole": 531.83}, {"member": "cell 1, O 148 (In3)", "r²SCAN, whole hole": 531.03, "r²SCAN, half a hole": 530.9, "LAK, whole hole": 530.97}, {"member": "cell 1, O 150 (In3Zn)", "r²SCAN, whole hole": 531.56, "r²SCAN, half a hole": 531.4, "LAK, whole hole": 531.52}, {"member": "cell 1, O 155 (In2Ga)", "r²SCAN, whole hole": 531.61, "r²SCAN, half a hole": 531.55, "LAK, whole hole": 531.53}, {"member": "cell 1, O 96 (In4)", "r²SCAN, whole hole": 531.4, "r²SCAN, half a hole": 531.19, "LAK, whole hole": 531.36}, {"member": "cell 2, O 102 (In3Ga)", "r²SCAN, whole hole": 532.01, "r²SCAN, half a hole": 531.85, "LAK, whole hole": 531.98}, {"member": "cell 2, O 171 (In3Zn)", "r²SCAN, whole hole": 531.63, "r²SCAN, half a hole": 531.43, "LAK, whole hole": 531.57}, {"member": "cell 2, O 172 (In2Zn)", "r²SCAN, whole hole": 531.05, "r²SCAN, half a hole": 530.94, "LAK, whole hole": 530.95}, {"member": "cell 2, O 84 (In3)", "r²SCAN, whole hole": 531.14, "r²SCAN, half a hole": 530.87, "LAK, whole hole": 531.12}, {"member": "cell 2, O 85 (In3Zn)", "r²SCAN, whole hole": 532.07, "r²SCAN, half a hole": 531.96, "LAK, whole hole": 532.04}, {"member": "cell 2, O 87 (In3)", "r²SCAN, whole hole": 531.09, "r²SCAN, half a hole": 530.87, "LAK, whole hole": 531.11}, {"member": "cell 2, O 88 (In3)", "r²SCAN, whole hole": 531.03, "r²SCAN, half a hole": 530.92, "LAK, whole hole": 531.01}, {"member": "cell 2, O 99 (In4)", "r²SCAN, whole hole": 531.66, "r²SCAN, half a hole": 531.5, "LAK, whole hole": 531.66}, {"member": "cell 3, O 107 (In3Ga)", "r²SCAN, whole hole": 531.88, "r²SCAN, half a hole": 531.75, "LAK, whole hole": 531.93}, {"member": "cell 3, O 135 (In4)", "r²SCAN, whole hole": 531.7, "r²SCAN, half a hole": 531.51, "LAK, whole hole": 531.7}, {"member": "cell 3, O 150 (In3Zn)", "r²SCAN, whole hole": 531.18, "r²SCAN, half a hole": 531.09, "LAK, whole hole": 531.12}, {"member": "cell 3, O 176 (In2Zn)", "r²SCAN, whole hole": 530.95, "r²SCAN, half a hole": 530.77, "LAK, whole hole": 530.86}, {"member": "cell 3, O 75 (In2Ga)", "r²SCAN, whole hole": 531.68, "r²SCAN, half a hole": 531.49, "LAK, whole hole": 531.65}, {"member": "cell 3, O 78 (In3)", "r²SCAN, whole hole": 531.31, "r²SCAN, half a hole": 531.16, "LAK, whole hole": 531.22}, {"member": "cell 3, O 92 (In3Ga)", "r²SCAN, whole hole": 531.94, "r²SCAN, half a hole": 531.83, "LAK, whole hole": 531.94}, {"member": "cell 3, O 96 (In3Ga)", "r²SCAN, whole hole": 531.82, "r²SCAN, half a hole": 531.65, "LAK, whole hole": 531.78}, {"member": "cell 4, O 115 (In4)", "r²SCAN, whole hole": 531.34, "r²SCAN, half a hole": 531.18, "LAK, whole hole": 531.26}, {"member": "cell 4, O 137 (In2Ga)", "r²SCAN, whole hole": 531.5, "r²SCAN, half a hole": 531.49, "LAK, whole hole": 531.41}, {"member": "cell 4, O 155 (In3)", "r²SCAN, whole hole": 531.06, "r²SCAN, half a hole": 530.88, "LAK, whole hole": 531.05}, {"member": "cell 4, O 77 (In3)", "r²SCAN, whole hole": 531.39, "r²SCAN, half a hole": 531.23, "LAK, whole hole": 531.33}, {"member": "cell 4, O 78 (In4)", "r²SCAN, whole hole": 531.0, "r²SCAN, half a hole": 530.8, "LAK, whole hole": 530.93}, {"member": "cell 4, O 80 (In4)", "r²SCAN, whole hole": 531.2, "r²SCAN, half a hole": 531.06, "LAK, whole hole": 531.16}, {"member": "cell 4, O 83 (In3)", "r²SCAN, whole hole": 530.87, "r²SCAN, half a hole": 530.7, "LAK, whole hole": 530.81}, {"member": "cell 4, O 94 (In2GaZn)", "r²SCAN, whole hole": 532.23, "r²SCAN, half a hole": 532.14, "LAK, whole hole": 532.26}, {"member": "cell 5, O 103 (In3)", "r²SCAN, whole hole": 531.66, "r²SCAN, half a hole": 531.56, "LAK, whole hole": 531.66}, {"member": "cell 5, O 119 (In4)", "r²SCAN, whole hole": 531.36, "r²SCAN, half a hole": 531.24, "LAK, whole hole": 531.28}, {"member": "cell 5, O 142 (In3)", "r²SCAN, whole hole": 530.98, "r²SCAN, half a hole": 530.81, "LAK, whole hole": 530.96}, {"member": "cell 5, O 152 (In3Zn)", "r²SCAN, whole hole": 531.67, "r²SCAN, half a hole": 531.56, "LAK, whole hole": 531.61}, {"member": "cell 5, O 156 (In4)", "r²SCAN, whole hole": 531.82, "r²SCAN, half a hole": 531.65, "LAK, whole hole": 531.78}, {"member": "cell 5, O 161 (In4)", "r²SCAN, whole hole": 531.72, "r²SCAN, half a hole": 531.57, "LAK, whole hole": 531.67}, {"member": "cell 5, O 166 (In3Ga)", "r²SCAN, whole hole": 531.74, "r²SCAN, half a hole": 531.53, "LAK, whole hole": 531.69}, {"member": "cell 5, O 173 (In4)", "r²SCAN, whole hole": 531.75, "r²SCAN, half a hole": 531.59, "LAK, whole hole": 531.7}, {"member": "cell 6, O 105 (In4)", "r²SCAN, whole hole": 531.44, "r²SCAN, half a hole": 531.22, "LAK, whole hole": 531.43}, {"member": "cell 6, O 132 (In4)", "r²SCAN, whole hole": 531.93, "r²SCAN, half a hole": 531.84, "LAK, whole hole": 531.91}, {"member": "cell 6, O 142 (In4)", "r²SCAN, whole hole": 531.2, "r²SCAN, half a hole": 531.02, "LAK, whole hole": 531.15}, {"member": "cell 6, O 154 (InGa2)", "r²SCAN, whole hole": 532.33, "r²SCAN, half a hole": 532.25, "LAK, whole hole": 532.3}, {"member": "cell 6, O 167 (In2Zn)", "r²SCAN, whole hole": 531.22, "r²SCAN, half a hole": 531.07, "LAK, whole hole": 531.16}, {"member": "cell 6, O 75 (In3Ga)", "r²SCAN, whole hole": 532.05, "r²SCAN, half a hole": 532.02, "LAK, whole hole": 531.96}, {"member": "cell 6, O 79 (In4)", "r²SCAN, whole hole": 530.94, "r²SCAN, half a hole": 530.75, "LAK, whole hole": 530.82}, {"member": "cell 6, O 95 (In4)", "r²SCAN, whole hole": 531.97, "r²SCAN, half a hole": 531.85, "LAK, whole hole": 531.96}, {"member": "cell 7, O 125 (In3)", "r²SCAN, whole hole": 531.29, "r²SCAN, half a hole": 531.23, "LAK, whole hole": 531.25}, {"member": "cell 7, O 136 (In3)", "r²SCAN, whole hole": 531.29, "r²SCAN, half a hole": 531.2, "LAK, whole hole": 531.25}, {"member": "cell 7, O 139 (In3)", "r²SCAN, whole hole": 531.08, "r²SCAN, half a hole": 530.93, "LAK, whole hole": 531.08}, {"member": "cell 7, O 144 (In2Ga)", "r²SCAN, whole hole": 531.48, "r²SCAN, half a hole": 531.42, "LAK, whole hole": 531.4}, {"member": "cell 7, O 151 (In4)", "r²SCAN, whole hole": 531.38, "r²SCAN, half a hole": 531.22, "LAK, whole hole": 531.31}, {"member": "cell 7, O 154 (In2Ga)", "r²SCAN, whole hole": 531.64, "r²SCAN, half a hole": 531.56, "LAK, whole hole": 531.6}, {"member": "cell 7, O 156 (In3Zn)", "r²SCAN, whole hole": 531.66, "r²SCAN, half a hole": 531.52, "LAK, whole hole": 531.6}, {"member": "cell 7, O 99 (In4)", "r²SCAN, whole hole": 531.86, "r²SCAN, half a hole": 531.77, "LAK, whole hole": 531.87}], "agreement": {"margin": 0.1, "all methods": {"on_each_member's_sign": {"agree": 56, "disagree": 0}, "on_each_pair's_order": {"agree": 1233, "disagree": 0, "too_close_to_tell": 307}}, "r²SCAN, half a hole against r²SCAN, whole hole": {"on_each_member's_sign": {"agree": 56, "disagree": 0}, "on_each_pair's_order": {"agree": 1260, "disagree": 0, "too_close_to_tell": 280}, "mean_difference": -0.14, "mean_absolute_difference_as_percent_of_the_mean_size": 0.0, "mean_absolute_difference_in_changes_between_members_as_percent_of_their_mean_size": 13.6}, "LAK, whole hole against r²SCAN, whole hole": {"on_each_member's_sign": {"agree": 56, "disagree": 0}, "on_each_pair's_order": {"agree": 1284, "disagree": 0, "too_close_to_tell": 256}, "mean_difference": -0.0416, "mean_absolute_difference_as_percent_of_the_mean_size": 0.0, "mean_absolute_difference_in_changes_between_members_as_percent_of_their_mean_size": 9.3}}}, {"quantity": "the mean energy of an O drawn at random, in eV", "methods_and_checks": ["Plane-wave PAW DFT in VASP 6.6.1, with the potentials In_d, Ga_d_GW, Zn, O and H, at 450 eV, in a periodic amorphous cell of about 72 metal atoms, made self-consistent at the one k-point (¼, ¼, ¼). Each run begins with a rough one in PBEsol, which in a charged cell gives a BRMIX warning, as it starts from neutral atoms. Every run is a single point at a structure that r²SCAN relaxed in our DFT code, in a cell that a learned potential had quenched. The O K edge is the absorption of X-rays by one O's 1s electron, in the dipole approximation, as the mean of three polarisations. The cell is made self-consistent, without spin, with a whole 1s electron or half of one taken from that O and from the cell, in the meta-GGA r²SCAN or LAK. With that density held, the empty levels are found at four special k-points. A line's energy is its level, plus the cost in total energy of the whole hole in the same functional, plus one constant for each method, which puts crystalline ZnO's highest peak at 537.6 eV, the median of seven published spectra, which span 1.1 eV. Lines are Gaussians, 1 eV wide at half height, and there are no vibrations or excitations of a second electron. Everything is for 528 to 548 eV. The edge is where the cross-section first reaches 0.25 Mb, the mean energy is weighted by it, and a peak is a maximum that stands out by 3% of the highest. An initial-state shift is the depth of r²SCAN's 1s level with no hole, less the mean in the perfect cell. The O were drawn at random. In, Ga and Zn count as bonded to O within 2.65, 2.35 and 2.5 Å, and to H within 2.45, 2.2 and 2.25, and H to O within 1.3. At three sites in r²SCAN with a whole hole, a 3×3×3 mesh in place of the four k-points changed the cross-section by 1% on average, and moved the edge and peaks by at most 0.1 eV, though a faint peak can come or go. No larger cell was tried, and no second code has repeated a spectrum. Six measured peaks of crystalline β-Ga₂O₃, In₂O₃ and Mg(OH)₂ were compared with our nearest ones. On the scale that we had fixed beforehand, from the highest peaks of ZnO and MgO, r²SCAN's with a whole hole were 1.0 eV off on average, or 30% of the peaks' spacing, which misses our bar of 15%. That matched different peaks of MgO, so after seeing the spectra we set the scale here on ZnO alone. On it the miss is 0.5 eV (15%) with a whole hole in either functional, which is no fresh test. Half a hole does as well on the oxides, but gives no separate first peak in the hydroxide. The heights weren't checked, and we found no measured spectrum of a film like these or of a defect."], "members": [{"member": "cell 1, O 105 (In3Ga)", "r²SCAN, whole hole": 538.6, "r²SCAN, half a hole": 538.96, "LAK, whole hole": 538.61}, {"member": "cell 1, O 115 (In3)", "r²SCAN, whole hole": 538.14, "r²SCAN, half a hole": 538.28, "LAK, whole hole": 538.1}, {"member": "cell 1, O 120 (In4)", "r²SCAN, whole hole": 538.29, "r²SCAN, half a hole": 538.43, "LAK, whole hole": 538.29}, {"member": "cell 1, O 137 (In4)", "r²SCAN, whole hole": 538.85, "r²SCAN, half a hole": 539.04, "LAK, whole hole": 538.86}, {"member": "cell 1, O 148 (In3)", "r²SCAN, whole hole": 538.04, "r²SCAN, half a hole": 538.03, "LAK, whole hole": 537.98}, {"member": "cell 1, O 150 (In3Zn)", "r²SCAN, whole hole": 538.05, "r²SCAN, half a hole": 538.15, "LAK, whole hole": 538.01}, {"member": "cell 1, O 155 (In2Ga)", "r²SCAN, whole hole": 538.14, "r²SCAN, half a hole": 538.31, "LAK, whole hole": 538.09}, {"member": "cell 1, O 96 (In4)", "r²SCAN, whole hole": 538.12, "r²SCAN, half a hole": 538.22, "LAK, whole hole": 538.13}, {"member": "cell 2, O 102 (In3Ga)", "r²SCAN, whole hole": 538.11, "r²SCAN, half a hole": 538.36, "LAK, whole hole": 538.1}, {"member": "cell 2, O 171 (In3Zn)", "r²SCAN, whole hole": 538.22, "r²SCAN, half a hole": 538.32, "LAK, whole hole": 538.2}, {"member": "cell 2, O 172 (In2Zn)", "r²SCAN, whole hole": 538.7, "r²SCAN, half a hole": 538.82, "LAK, whole hole": 538.63}, {"member": "cell 2, O 84 (In3)", "r²SCAN, whole hole": 537.98, "r²SCAN, half a hole": 538.11, "LAK, whole hole": 537.98}, {"member": "cell 2, O 85 (In3Zn)", "r²SCAN, whole hole": 538.44, "r²SCAN, half a hole": 538.64, "LAK, whole hole": 538.43}, {"member": "cell 2, O 87 (In3)", "r²SCAN, whole hole": 538.09, "r²SCAN, half a hole": 538.23, "LAK, whole hole": 538.1}, {"member": "cell 2, O 88 (In3)", "r²SCAN, whole hole": 538.24, "r²SCAN, half a hole": 538.36, "LAK, whole hole": 538.23}, {"member": "cell 2, O 99 (In4)", "r²SCAN, whole hole": 537.8, "r²SCAN, half a hole": 537.89, "LAK, whole hole": 537.77}, {"member": "cell 3, O 107 (In3Ga)", "r²SCAN, whole hole": 538.53, "r²SCAN, half a hole": 538.74, "LAK, whole hole": 538.53}, {"member": "cell 3, O 135 (In4)", "r²SCAN, whole hole": 538.02, "r²SCAN, half a hole": 538.19, "LAK, whole hole": 538.01}, {"member": "cell 3, O 150 (In3Zn)", "r²SCAN, whole hole": 538.22, "r²SCAN, half a hole": 538.28, "LAK, whole hole": 538.18}, {"member": "cell 3, O 176 (In2Zn)", "r²SCAN, whole hole": 538.49, "r²SCAN, half a hole": 538.64, "LAK, whole hole": 538.44}, {"member": "cell 3, O 75 (In2Ga)", "r²SCAN, whole hole": 538.51, "r²SCAN, half a hole": 538.69, "LAK, whole hole": 538.51}, {"member": "cell 3, O 78 (In3)", "r²SCAN, whole hole": 538.17, "r²SCAN, half a hole": 538.35, "LAK, whole hole": 538.12}, {"member": "cell 3, O 92 (In3Ga)", "r²SCAN, whole hole": 538.54, "r²SCAN, half a hole": 538.72, "LAK, whole hole": 538.54}, {"member": "cell 3, O 96 (In3Ga)", "r²SCAN, whole hole": 538.63, "r²SCAN, half a hole": 538.87, "LAK, whole hole": 538.63}, {"member": "cell 4, O 115 (In4)", "r²SCAN, whole hole": 538.02, "r²SCAN, half a hole": 538.08, "LAK, whole hole": 537.99}, {"member": "cell 4, O 137 (In2Ga)", "r²SCAN, whole hole": 538.18, "r²SCAN, half a hole": 538.3, "LAK, whole hole": 538.17}, {"member": "cell 4, O 155 (In3)", "r²SCAN, whole hole": 537.91, "r²SCAN, half a hole": 537.79, "LAK, whole hole": 537.9}, {"member": "cell 4, O 77 (In3)", "r²SCAN, whole hole": 538.75, "r²SCAN, half a hole": 538.82, "LAK, whole hole": 538.75}, {"member": "cell 4, O 78 (In4)", "r²SCAN, whole hole": 538.27, "r²SCAN, half a hole": 538.37, "LAK, whole hole": 538.29}, {"member": "cell 4, O 80 (In4)", "r²SCAN, whole hole": 538.71, "r²SCAN, half a hole": 538.81, "LAK, whole hole": 538.72}, {"member": "cell 4, O 83 (In3)", "r²SCAN, whole hole": 538.38, "r²SCAN, half a hole": 538.43, "LAK, whole hole": 538.32}, {"member": "cell 4, O 94 (In2GaZn)", "r²SCAN, whole hole": 538.62, "r²SCAN, half a hole": 538.96, "LAK, whole hole": 538.62}, {"member": "cell 5, O 103 (In3)", "r²SCAN, whole hole": 538.25, "r²SCAN, half a hole": 538.38, "LAK, whole hole": 538.25}, {"member": "cell 5, O 119 (In4)", "r²SCAN, whole hole": 538.07, "r²SCAN, half a hole": 538.15, "LAK, whole hole": 538.04}, {"member": "cell 5, O 142 (In3)", "r²SCAN, whole hole": 538.38, "r²SCAN, half a hole": 538.5, "LAK, whole hole": 538.36}, {"member": "cell 5, O 152 (In3Zn)", "r²SCAN, whole hole": 538.52, "r²SCAN, half a hole": 538.68, "LAK, whole hole": 538.52}, {"member": "cell 5, O 156 (In4)", "r²SCAN, whole hole": 538.25, "r²SCAN, half a hole": 538.42, "LAK, whole hole": 538.25}, {"member": "cell 5, O 161 (In4)", "r²SCAN, whole hole": 538.14, "r²SCAN, half a hole": 538.21, "LAK, whole hole": 538.13}, {"member": "cell 5, O 166 (In3Ga)", "r²SCAN, whole hole": 538.25, "r²SCAN, half a hole": 538.46, "LAK, whole hole": 538.23}, {"member": "cell 5, O 173 (In4)", "r²SCAN, whole hole": 538.25, "r²SCAN, half a hole": 538.35, "LAK, whole hole": 538.25}, {"member": "cell 6, O 105 (In4)", "r²SCAN, whole hole": 538.09, "r²SCAN, half a hole": 538.23, "LAK, whole hole": 538.1}, {"member": "cell 6, O 132 (In4)", "r²SCAN, whole hole": 538.47, "r²SCAN, half a hole": 538.64, "LAK, whole hole": 538.48}, {"member": "cell 6, O 142 (In4)", "r²SCAN, whole hole": 537.92, "r²SCAN, half a hole": 537.96, "LAK, whole hole": 537.91}, {"member": "cell 6, O 154 (InGa2)", "r²SCAN, whole hole": 538.52, "r²SCAN, half a hole": 538.85, "LAK, whole hole": 538.45}, {"member": "cell 6, O 167 (In2Zn)", "r²SCAN, whole hole": 538.4, "r²SCAN, half a hole": 538.43, "LAK, whole hole": 538.38}, {"member": "cell 6, O 75 (In3Ga)", "r²SCAN, whole hole": 538.41, "r²SCAN, half a hole": 538.61, "LAK, whole hole": 538.4}, {"member": "cell 6, O 79 (In4)", "r²SCAN, whole hole": 538.03, "r²SCAN, half a hole": 538.04, "LAK, whole hole": 537.99}, {"member": "cell 6, O 95 (In4)", "r²SCAN, whole hole": 538.43, "r²SCAN, half a hole": 538.63, "LAK, whole hole": 538.43}, {"member": "cell 7, O 125 (In3)", "r²SCAN, whole hole": 538.22, "r²SCAN, half a hole": 538.41, "LAK, whole hole": 538.2}, {"member": "cell 7, O 136 (In3)", "r²SCAN, whole hole": 538.56, "r²SCAN, half a hole": 538.63, "LAK, whole hole": 538.55}, {"member": "cell 7, O 139 (In3)", "r²SCAN, whole hole": 538.73, "r²SCAN, half a hole": 538.77, "LAK, whole hole": 538.72}, {"member": "cell 7, O 144 (In2Ga)", "r²SCAN, whole hole": 538.28, "r²SCAN, half a hole": 538.45, "LAK, whole hole": 538.23}, {"member": "cell 7, O 151 (In4)", "r²SCAN, whole hole": 538.46, "r²SCAN, half a hole": 538.67, "LAK, whole hole": 538.45}, {"member": "cell 7, O 154 (In2Ga)", "r²SCAN, whole hole": 538.52, "r²SCAN, half a hole": 538.83, "LAK, whole hole": 538.49}, {"member": "cell 7, O 156 (In3Zn)", "r²SCAN, whole hole": 538.28, "r²SCAN, half a hole": 538.41, "LAK, whole hole": 538.27}, {"member": "cell 7, O 99 (In4)", "r²SCAN, whole hole": 538.02, "r²SCAN, half a hole": 538.24, "LAK, whole hole": 538.04}], "agreement": {"margin": 0.1, "all methods": {"on_each_member's_sign": {"agree": 56, "disagree": 0}, "on_each_pair's_order": {"agree": 1085, "disagree": 5, "too_close_to_tell": 450}}, "r²SCAN, half a hole against r²SCAN, whole hole": {"on_each_member's_sign": {"agree": 56, "disagree": 0}, "on_each_pair's_order": {"agree": 1107, "disagree": 5, "too_close_to_tell": 428}, "mean_difference": 0.142, "mean_absolute_difference_as_percent_of_the_mean_size": 0.0, "mean_absolute_difference_in_changes_between_members_as_percent_of_their_mean_size": 33.9}, "LAK, whole hole against r²SCAN, whole hole": {"on_each_member's_sign": {"agree": 56, "disagree": 0}, "on_each_pair's_order": {"agree": 1159, "disagree": 0, "too_close_to_tell": 381}, "mean_difference": -0.0154, "mean_absolute_difference_as_percent_of_the_mean_size": 0.0, "mean_absolute_difference_in_changes_between_members_as_percent_of_their_mean_size": 9.0}}}]}